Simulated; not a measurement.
{"formula": "Rb2FeF5", "space_group": "Pnma", "property": "phonon spectrum", "method": {"name": "harmonic phonons by finite displacements in r²SCAN+U", "program": "The DFT code for the forces and phonopy 4.13 for the interpolation, with our own scripts for the force constants and sums", "known_error": "In our tests of r²SCAN on magnetic insulators, mostly with a U, the highest optical frequency at Γ, without any longitudinal shift, was typically 1% from the measured one and at worst 35% (17 crystals), and the entropy, which lacks the spins' part, up to 22% too low (4)."}, "notes": ["The force constants are from frozen waves at 8 distinct wavevectors, on a superlattice that is at least 11 Å across.", "The LO–TO splitting is from Born charges and ε∞ found by perturbation theory with PBEsol+U, on the crystal as relaxed in PBEsol+U, with a U of 3.5 eV on Fe, so the longitudinal modes and the highest frequency are less sure than the rest.", "The optical frequencies at Γ are without the shift of the longitudinal modes.", "The sums over the modes are given whether or not the crystal survives to each temperature, and leave out anharmonicity, thermal expansion and the spins' part.", "An instability between the calculated wavevectors could be missed, as could a weak one to a uniform strain.", "The Debye temperature is that of a Debye spectrum with the same mean frequency, and can lie far from the usual one, which rests on the sound waves.", "The dispersion's lines are in the reciprocal axes of the conventional cell, and run from Γ up to the wave that doubles the primitive cell. A point with * is interpolated, which is least sure for the lowest branches, and can make a real mode imaginary. At ζ = 0 the longitudinal modes have their shift for that direction. Only the lowest and the highest modes are listed, and … stands for the rest.", "Wavevectors q are in the reciprocal axes of the conventional cell.", "The remaining notes are on the crystal's structure and ground state.", "In our tests on five chlorides and bromides, the gap in r²SCAN with a U was up to 1.5 eV too narrow. We have tested no fluoride, whose gap may be several eV too narrow.", "r²SCAN+U can choose the wrong magnetic order, or give one to a crystal that really has none."], "values": {"has_imaginary_modes": false, "highest_frequency_cm-1": 564, "optical_frequencies_at_gamma_cm-1": [34, 43, 51, 51, 61, 66, 67, 69, 70, 73, 80, 81, 83, 83, 85, 88, 88, 89, 90, 95, 96, 96, 97, 98, 103, 106, 106, 107, 108, 108, 113, 114, 119, 121, 121, 123, 125, 135, 141, 156, 158, 159, 162, 169, 170, 173, 173, 175, 181, 189, 191, 206, 211, 217, 218, 224, 227, 239, 244, 249, 253, 259, 262, 264, 264, 264, 266, 270, 274, 281, 281, 286, 289, 354, 354, 363, 365, 418, 426, 462, 470, 470, 476, 477, 477, 502, 508, 519, 526, 539, 543, 548, 557], "highest_longitudinal_frequency_at_gamma_cm-1": 564, "frequencies_at_zone_boundary_cm-1": {"q = (0, 0, 1/2)": [29, 29, 32, 32, 42, 42, 51, 51, 68, 68, 69, 69, 74, 74, 82, 82, 84, 84, 85, 85, 91, 91, 93, 93, 94, 94, 104, 104, 105, 105, 107, 107, 112, 112, 115, 115, 124, 124, 138, 138, 141, 141, 157, 157, 163, 163, 166, 166, 173, 173, 180, 180, 191, 191, 208, 208, 217, 217, 225, 225, 244, 244, 254, 254, 263, 263, 264, 264, 267, 267, 274, 274, 279, 279, 291, 291, 354, 354, 364, 364, 422, 422, 470, 470, 477, 477, 481, 481, 510, 510, 528, 528, 545, 545, 562, 562], "q = (1/2, 0, 0)": [43, 43, 44, 44, 53, 53, 65, 65, 70, 70, 71, 71, 74, 74, 76, 76, 83, 83, 86, 86, 87, 87, 93, 93, 97, 97, 101, 101, 103, 103, 105, 105, 114, 114, 118, 118, 124, 124, 126, 126, 139, 139, 156, 156, 162, 162, 166, 166, 177, 177, 179, 179, 190, 190, 211, 211, 217, 217, 223, 223, 252, 252, 253, 253, 257, 257, 263, 263, 265, 265, 272, 272, 288, 288, 294, 294, 354, 354, 367, 367, 434, 434, 471, 471, 471, 471, 476, 476, 504, 504, 538, 538, 545, 545, 552, 552], "q = (1/2, 0, 1/2)": [44, 44, 45, 45, 48, 48, 62, 62, 67, 67, 69, 69, 80, 80, 83, 83, 84, 84, 85, 85, 89, 89, 90, 90, 96, 96, 100, 100, 104, 104, 105, 105, 115, 115, 118, 118, 119, 119, 125, 125, 139, 139, 159, 159, 163, 163, 166, 166, 177, 177, 179, 179, 189, 189, 213, 213, 218, 218, 222, 222, 250, 250, 254, 254, 256, 256, 264, 264, 264, 264, 272, 272, 288, 288, 294, 294, 354, 354, 366, 366, 440, 440, 463, 463, 471, 471, 476, 476, 505, 505, 534, 534, 549, 549, 552, 552], "q = (0, 1/2, 1/2)": [47, 47, 54, 54, 59, 59, 59, 59, 68, 68, 73, 73, 77, 77, 81, 81, 83, 83, 86, 86, 94, 94, 95, 95, 104, 104, 104, 104, 106, 106, 109, 109, 112, 112, 127, 127, 133, 133, 136, 136, 146, 146, 147, 147, 158, 158, 158, 158, 175, 175, 183, 183, 214, 214, 215, 215, 217, 217, 219, 219, 240, 240, 248, 248, 258, 258, 260, 260, 280, 280, 281, 281, 290, 290, 292, 292, 360, 360, 361, 361, 434, 434, 442, 442, 491, 491, 500, 500, 508, 508, 513, 513, 541, 541, 549, 549], "q = (0, 1/2, 0)": [47, 47, 54, 54, 59, 59, 62, 62, 64, 64, 73, 73, 78, 78, 78, 78, 85, 85, 90, 90, 90, 90, 95, 95, 102, 102, 106, 106, 107, 107, 109, 109, 114, 114, 124, 124, 133, 133, 135, 135, 147, 147, 148, 148, 156, 156, 158, 158, 177, 177, 181, 181, 214, 214, 216, 216, 217, 217, 220, 220, 239, 239, 249, 249, 258, 258, 261, 261, 278, 278, 281, 281, 287, 287, 295, 295, 360, 360, 361, 361, 437, 437, 438, 438, 491, 491, 505, 505, 507, 507, 511, 511, 540, 540, 548, 548], "q = (1/2, 1/2, 1/2)": [57, 57, 57, 57, 68, 68, 68, 68, 74, 74, 74, 74, 76, 76, 76, 76, 83, 83, 83, 83, 93, 93, 93, 93, 104, 104, 104, 104, 108, 108, 108, 108, 119, 119, 119, 119, 133, 133, 133, 133, 145, 145, 145, 145, 159, 159, 159, 159, 180, 180, 180, 180, 216, 216, 216, 216, 220, 220, 220, 220, 241, 241, 241, 241, 251, 251, 251, 251, 280, 280, 280, 280, 294, 294, 294, 294, 363, 363, 363, 363, 438, 438, 438, 438, 491, 491, 491, 491, 516, 516, 516, 516, 542, 542, 542, 542], "q = (1/2, 1/2, 0)": [58, 58, 58, 58, 67, 67, 67, 67, 75, 75, 75, 75, 76, 76, 76, 76, 83, 83, 83, 83, 93, 93, 93, 93, 103, 103, 103, 103, 108, 108, 108, 108, 119, 119, 119, 119, 134, 134, 134, 134, 145, 145, 145, 145, 158, 158, 158, 158, 180, 180, 180, 180, 216, 216, 216, 216, 220, 220, 220, 220, 242, 242, 242, 242, 250, 250, 250, 250, 280, 280, 280, 280, 295, 295, 295, 295, 362, 362, 362, 362, 438, 438, 438, 438, 491, 491, 491, 491, 516, 516, 516, 516, 541, 541, 541, 541]}, "dispersion_cm-1": {"(ζ, 0, 0)": {"ζ = 0": [0, 0, 0, 34, 43, 51, 51, 63, 66, 67, 69, 70, 73, 80, 81, 83, 83, "…", 539, 543, 547, 548, 560], "ζ = 1/4*": [23, 24, 40, 40, 51, 52, 54, 64, 65, 67, 69, 72, 73, 78, 78, "…", 539, 540, 548, 549, 557], "ζ = 1/2": [43, 43, 44, 44, 53, 53, 65, 65, 70, 70, 71, 71, 74, 74, 76, 76, 83, 83, 86, 86, 87, 87, 93, 93, 97, 97, 101, 101, 103, 103, "…", 476, 476, 504, 504, 538, 538, 545, 545, 552, 552]}, "(0, ζ, 0)": {"ζ = 0": [0, 0, 0, 34, 43, 51, 51, 61, 66, 67, 69, 70, 73, 80, 81, 83, 83, "…", 536, 539, 543, 548, 557], "ζ = 1/4*": [31, 34, 38, 46, 52, 54, 59, 64, 64, 67, 70, 76, 77, 77, 80, 81, "…", 527, 539, 543, 546, 552], "ζ = 1/2": [47, 47, 54, 54, 59, 59, 62, 62, 64, 64, 73, 73, 78, 78, 78, 78, 85, 85, 89, 89, 90, 90, 95, 95, 102, 102, 106, 106, 107, 107, "…", 505, 505, 507, 507, 511, 511, 540, 540, 549, 549]}, "(0, 0, ζ)": {"ζ = 0": [0, 0, 0, 34, 44, 51, 51, 61, 66, 67, 69, 70, 73, 80, 81, 83, 83, "…", 528, 543, 548, 557, 564], "ζ = 1/4*": [15, 16, 27, 36, 39, 45, 49, 61, 67, 67, 69, 70, 77, 78, 80, 83, "…", 528, 544, 547, 559, 564], "ζ = 1/2": [29, 29, 31, 31, 42, 42, 51, 51, 68, 68, 69, 69, 74, 74, 82, 82, 84, 84, 85, 85, 91, 91, 93, 93, 93, 93, 104, 104, 105, 105, 107, 107, "…", 481, 481, 510, 510, 528, 528, 545, 545, 562, 562]}}, "density_of_states": {"bin_width_cm-1": 40, "percent_of_modes": [1, 14, 22, 11, 7, 8, 10, 6, 2, 2, 2, 3, 6, 6, 0]}, "mean_frequency_cm-1": 218, "mean_frequency_by_element_cm-1": {"Rb": 85, "Fe": 278, "F": 259}, "debye_temperature_of_the_mean_frequency_K": 417, "widest_gap_cm-1": 59, "branch_groups": [{"branches": 76, "range_cm-1": [0, 295], "kinetic_energy_percent": {"F": 58, "Rb": 32, "Fe": 11}}, {"branches": 4, "range_cm-1": [354, 371], "kinetic_energy_percent": {"F": 99}}, {"branches": 16, "range_cm-1": [418, 564], "kinetic_energy_percent": {"F": 76, "Fe": 24}}], "zero_point_energy_meV_per_atom": 40.5, "vibrational_free_energy_meV_per_atom": {"50 K": 40, "100 K": 36, "200 K": 18, "298 K": -10, "600 K": -136, "1000 K": -361}, "vibrational_entropy_J_per_K_mol_atoms": {"50 K": 3.9, "100 K": 11.2, "200 K": 22.9, "298 K": 31.3, "600 K": 47.6, "1000 K": 60.1}, "isochoric_heat_capacity_J_per_K_mol_atoms": {"50 K": 7.2, "100 K": 13.8, "200 K": 19.8, "298 K": 22.2, "600 K": 24.2, "1000 K": 24.6}, "isochoric_specific_heat_at_298_K_J_per_g_K": 0.551, "mean_on_site_force_constant_N_per_m": {"Rb": 41, "Fe": 343, "F": 98}, "rms_displacement_along_one_axis_at_298_K_Å": {"Rb": 0.13, "Fe": 0.094, "F": 0.136}, "rms_displacement_along_one_axis_at_0_K_Å": {"Rb": 0.051, "Fe": 0.042, "F": 0.07}, "rms_displacement_by_axis_at_298_K_Å": {"Rb": {"a": 0.135, "b": 0.123, "c": 0.132}, "Fe": {"a": 0.097, "b": 0.09, "c": 0.095}, "F": {"a": 0.141, "b": 0.129, "c": 0.137}}}, "structure": {"cell": {"a": 7.529, "b": 5.816, "c": 12}, "sites": [["Rb", "4c", 0.0146, 0.25, 0.2231], ["Rb", "4c", 0.3452, 0.25, 0.9156], ["Fe", "4c", 0.336, 0.25, 0.564], ["F", "4a", 0, 0, 0], ["F", "4c", 0.2179, 0.25, 0.4207], ["F", "4c", 0.486, 0.25, 0.691], ["F", "8d", 0.1886, 0.0106, 0.6183]], "relaxed_in": "r²SCAN+U (U = 2.5 eV on Fe)", "starting_structure": "a measured one from the Crystallography Open Database"}, "ground_state": {"method": "r²SCAN+U", "program": "dft", "energy_above_hull_meV_per_atom": 0, "magnetic_order": "antiferromagnetic"}, "notes_on_the_results": {"notes": ["The zone's boundary is listed only where a wave doubles the cell. The softest mode there has 56% of its kinetic energy on Rb, 27% on F and 17% on Fe, and moves the atoms mostly along a. Rb moves furthest.", "The forces are those of its calculated antiferromagnetic order at 0 K."]}, "run_times": {"this_property": ["r²SCAN+U single point, 131 runs (spin-polarised): from 17 s (32 atoms, 32 k-points) to 81 s (64 atoms, 16 k-points) on 16 vCPUs (AMD EPYC), summing to 1.8 h.", "PBEsol+U single point (32 atoms, 16 k-points, spin-polarised): 33 s on 4 vCPUs (AMD EPYC).", "PBEsol+U single point (32 atoms, 80 k-points, spin-polarised): 29 s on 16 vCPUs (AMD EPYC).", "PBEsol+U relaxation (32 atoms, 16 k-points, spin-polarised, 5 steps): 23 s on 16 vCPUs (AMD EPYC).", "PBEsol+U single point with band energies, 2 runs (32 atoms, 80 k-points, spin-polarised): 58 s (bands at 59 k-points) and 68 s (bands at 56 k-points) on 16 vCPUs (AMD EPYC).", "PBEsol+U DFPT permittivity and Born charges with their ground state (32 atoms, 16 k-points, further k-points of its own for the field's response, spin-polarised): 53 s on 16 vCPUs (AMD EPYC).", "phonopy, phonon spectrum and thermal properties from given force constants (32 atoms): 6 s on 4 vCPUs (AMD EPYC).", "phonopy, phonon density of states from given force constants (32 atoms): 2 s on 4 vCPUs (AMD EPYC).", "phonopy, phonon dispersion from given force constants (32 atoms): 2 s on 4 vCPUs (AMD EPYC).", "Together these used 30 vCPU-hours."]}}